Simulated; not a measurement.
{"material": "Na(110) on Mo₂B(101) (CuAl₂ structure)", "family": "metal films on borides", "design": {"metal": "Na(110)", "substrate": "Mo2B(101)"}, "interface": "Na(110) on Mo₂B(101) (CuAl₂ structure)", "metal_structure": "bcc", "model": "A clean film on a clean face, at 0 K. It is strained to a common cell with at least six of its atoms to a layer, and never to a smaller one or a multiple of that, even where the two lattices match, so it usually meets the face at many different sites. The work of adhesion is the work to part them, or twice the metal's surface energy if that is less. The contact angle follows from it by the Young–Dupré equation.", "method": "r²SCAN+rVV10 with PAW at 450 eV, in the DFT code. The learned potential PET-MAD searched for the face's reconstruction and the film's placing, and DFT relaxed the lowest that it found, with the ceramic's lower half held and the film's outer layers rigid. There is no dipole correction. Each material's crystal and surface energy, and an insulator's band edges, were calculated once beforehand, and aren't among this design's timed runs.", "check_against_measurements": {"summary": "The work of adhesion was compared with published wetting, mostly read at second hand (Samsonov 1973, Passerone 2006 and 2007, and others). Nearly all is of liquid drops, whose works were divided by 0.78, the median ratio of the liquids' measured tensions to the calculated surface energies. On 18 pairs, changes were 1.21 J/m² off, against 1.36 for predicting none. All 18 were calculated to wet fully, though 13 were measured at over 90°, perhaps on oxidised faces. Each value is then twice the metal's surface energy, whatever the substrate. With one disputed pair, Cu on TiB₂, the method is no better than predicting no change. The height is unchecked. Those pairs are all on TiB₂, ZrB₂ and HfB₂, so the other borides are unchecked, as are films of Sb, Bi and compounds.", "properties": {"work of adhesion": {"bar": "missed, with an error in a change of 1.21 J/m² where at most 0.45 was allowed, and 55% of signs right where 80% were needed", "least_change_taken_as_resolved": "1.3 J/m²"}}}, "caution": "Some of these results are doubtful; see the notes after them.", "work_of_adhesion_J_per_m2": 0.53, "work_to_part_J_per_m2": 1.45, "work_to_part_before_sides_relax_J_per_m2": 1.57, "work_to_part_by_PET_MAD_J_per_m2": 1.06, "given_back_as_sides_relax_J_per_m2": {"film": 0.09, "ceramic": 0.02}, "contact_angle_degrees": 0, "metal_surface_energy_J_per_m2": 0.26, "ceramic_surface_energy_mean_of_both_faces_J_per_m2": 3.54, "first_layer_above_highest_ceramic_atom_angstrom": 2.26, "first_layer_to_nearest_ceramic_atom": {"Na–Mo": {"least_angstrom": 3.05, "mean_angstrom": 3.15, "film_atoms": 8, "film_atoms_near_the_least": 8, "near_means_within_angstrom": 0.35}, "Na–B": {"least_angstrom": 2.64, "mean_angstrom": 3.03, "film_atoms": 8, "film_atoms_near_the_least": 5, "near_means_within_angstrom": 0.35}}, "in_the_top_angstrom_of_a_cell_of_the_bare_face": "2 Mo and 1 B", "area_angstrom2": 100.7, "film_principal_strains": [0.0476, -0.041], "angle_as_laid_between_film_shortest_in_plane_bond_and_face_shortest_repeat_degrees": 37.2, "k_mesh": [4, 2, 1], "crystals": ["Mo₂B is indexed in I4/mcm, with a = 5.530 Å, c = 4.740 Å, as DFT relaxed it. It started from the Crystallography Open Database's entry 1511240, which PET-MAD relaxed first."], "structure_relaxed_by_PET_MAD": {"cell_angstrom": [[-5.801, 4.404, 0.0], [-5.46, -13.213, 0.0], [0.0, 0.0, 31.682]], "elements": ["Mo", "Mo", "Mo", "Mo", "Mo", "B", "B", "B", "B", "B", "Mo", "Mo", "Mo", "Mo", "Mo", "Mo", "Mo", "Mo", "Mo", "Mo", "B", "B", "B", "B", "B", "Mo", "Mo", "Mo", "Mo", "Mo", "Mo", "Mo", "Mo", "Mo", "Mo", "B", "B", "B", "B", "B", "Mo", "Mo", "Mo", "Mo", "Mo", "Mo", "Mo", "Mo", "Mo", "Mo", "B", "B", "B", "B", "B", "Mo", "Mo", "Mo", "Mo", "Mo", "Mo", "Mo", "Mo", "Mo", "Mo", "B", "B", "B", "B", "B", "Mo", "Mo", "Mo", "Mo", "Mo", "Mo", "Mo", "Mo", "Mo", "Mo", "B", "B", "B", "B", "B", "Mo", "Mo", "Mo", "Mo", "Mo", "Na", "Na", "Na", "Na", "Na", "Na", "Na", "Na", "Na", "Na", "Na", "Na", "Na", "Na", "Na", "Na", "Na", "Na", "Na", "Na", "Na", "Na", "Na", "Na", "Na", "Na", "Na", "Na", "Na", "Na", "Na", "Na"], "positions_angstrom": [[-6.365, -4.291, 5.5], [-1.792, -4.291, 5.5], [-3.021, 0.114, 5.5], [-9.709, -8.695, 5.5], [-5.136, -8.695, 5.5], [-5.353, -6.369, 5.777], [-6.581, -1.965, 5.777], [-2.009, -1.965, 5.777], [-3.237, 2.44, 5.777], [-9.925, -6.369, 5.777], [-2.966, -6.995, 5.97], [-4.194, -2.59, 5.97], [-5.422, 1.814, 5.97], [-6.31, -11.399, 5.97], [-7.538, -6.995, 5.97], [-4.111, -4.936, 7.101], [-5.339, -0.532, 7.101], [-0.766, -0.532, 7.101], [-7.455, -9.341, 7.101], [-8.683, -4.936, 7.101], [-6.345, -5.609, 7.365], [-7.573, -1.204, 7.365], [-3.001, -1.204, 7.365], [-4.229, 3.2, 7.365], [-5.117, -10.013, 7.365], [-5.263, -7.624, 7.744], [-6.491, -3.22, 7.744], [-1.918, -3.22, 7.744], [-3.147, 1.185, 7.744], [-9.835, -7.624, 7.744], [-2.985, -6.959, 8.937], [-4.213, -2.554, 8.937], [-5.441, 1.85, 8.937], [-6.329, -11.363, 8.937], [-7.557, -6.959, 8.937], [-7.643, -4.612, 9.232], [-3.071, -4.612, 9.232], [-4.299, -0.208, 9.232], [-5.528, 4.197, 9.232], [-6.415, -9.016, 9.232], [-5.357, -5.171, 9.521], [-6.585, -0.766, 9.521], [-2.013, -0.766, 9.521], [-8.701, -9.575, 9.521], [-4.129, -9.575, 9.521], [-5.322, -7.51, 10.759], [-6.548, -3.106, 10.77], [-1.978, -3.111, 10.774], [-3.21, 1.292, 10.766], [-9.897, -7.514, 10.755], [-8.79, -3.718, 10.953], [-4.219, -3.721, 10.963], [-5.453, 0.682, 10.969], [-0.882, 0.682, 10.959], [-7.568, -8.125, 10.951], [-3.132, -5.757, 11.356], [-4.365, -1.358, 11.359], [-5.596, 3.047, 11.353], [-6.48, -10.164, 11.35], [-7.703, -5.757, 11.347], [-5.455, -5.015, 12.535], [-6.682, -0.617, 12.552], [-2.114, -0.622, 12.536], [-8.804, -9.429, 12.521], [-4.229, -9.421, 12.513], [-4.389, -7.033, 12.957], [-5.615, -2.627, 12.985], [-6.842, 1.776, 12.978], [-7.735, -11.441, 12.949], [-8.963, -7.033, 12.936], [-6.636, -7.727, 13.136], [-7.861, -3.329, 13.157], [-3.289, -3.334, 13.174], [-4.515, 1.075, 13.169], [-5.401, -12.14, 13.143], [-3.189, -5.664, 14.388], [-4.409, -1.238, 14.399], [-5.644, 3.182, 14.385], [-6.543, -10.038, 14.358], [-7.776, -5.642, 14.362], [-5.372, -6.322, 14.44], [-6.609, -1.916, 14.499], [-2.034, -1.904, 14.499], [-8.727, -10.714, 14.494], [-9.946, -6.326, 14.438], [-4.4, -8.44, 14.783], [-5.606, -4.02, 14.82], [-6.821, 0.403, 14.822], [-2.188, 0.423, 14.792], [-8.897, -8.408, 14.772], [-8.231, -3.873, 17.128], [-9.112, 0.267, 17.191], [-7.458, 3.07, 17.282], [-10.587, -7.057, 16.933], [-11.868, -2.415, 16.934], [-11.726, 2.748, 17.238], [-10.203, 5.762, 16.807], [-13.494, -5.306, 17.38], [-11.312, -4.416, 20.185], [-10.512, -0.866, 20.282], [-9.387, 2.593, 20.318], [-7.719, 5.688, 20.24], [-8.418, -6.554, 20.135], [-7.486, -2.931, 20.463], [-6.403, 0.526, 20.189], [-4.771, 3.642, 20.185], [-9.621, -3.602, 23.206], [-8.256, -0.299, 23.206], [-6.891, 3.005, 23.206], [-10.986, -6.905, 23.206], [-12.521, -1.4, 23.206], [-11.156, 1.904, 23.206], [-9.791, 5.207, 23.206], [-13.886, -4.703, 23.206], [-11.753, -4.153, 26.182], [-10.388, -0.849, 26.182], [-9.024, 2.454, 26.182], [-7.658, 5.757, 26.182], [-8.853, -6.355, 26.182], [-7.488, -3.052, 26.182], [-6.123, 0.252, 26.182], [-4.758, 3.555, 26.182]]}, "structure_relaxed_by_DFT": {"cell_angstrom": [[-5.801, 4.404, 0.0], [-5.46, -13.213, 0.0], [0.0, 0.0, 31.682]], "elements": ["Mo", "Mo", "Mo", "Mo", "Mo", "B", "B", "B", "B", "B", "Mo", "Mo", "Mo", "Mo", "Mo", "Mo", "Mo", "Mo", "Mo", "Mo", "B", "B", "B", "B", "B", "Mo", "Mo", "Mo", "Mo", "Mo", "Mo", "Mo", "Mo", "Mo", "Mo", "B", "B", "B", "B", "B", "Mo", "Mo", "Mo", "Mo", "Mo", "Mo", "Mo", "Mo", "Mo", "Mo", "B", "B", "B", "B", "B", "Mo", "Mo", "Mo", "Mo", "Mo", "Mo", "Mo", "Mo", "Mo", "Mo", "B", "B", "B", "B", "B", "Mo", "Mo", "Mo", "Mo", "Mo", "Mo", "Mo", "Mo", "Mo", "Mo", "B", "B", "B", "B", "B", "Mo", "Mo", "Mo", "Mo", "Mo", "Na", "Na", "Na", "Na", "Na", "Na", "Na", "Na", "Na", "Na", "Na", "Na", "Na", "Na", "Na", "Na", "Na", "Na", "Na", "Na", "Na", "Na", "Na", "Na", "Na", "Na", "Na", "Na", "Na", "Na", "Na", "Na"], "positions_angstrom": [[-6.365, -4.291, 5.5], [-1.792, -4.291, 5.5], [-3.021, 0.114, 5.5], [-9.709, -8.695, 5.5], [-5.136, -8.695, 5.5], [-5.353, -6.369, 5.777], [-6.581, -1.965, 5.777], [-2.009, -1.965, 5.777], [-3.237, 2.44, 5.777], [-9.925, -6.369, 5.777], [-2.966, -6.995, 5.97], [-4.194, -2.59, 5.97], [-5.422, 1.814, 5.97], [-6.31, -11.399, 5.97], [-7.538, -6.995, 5.97], [-4.111, -4.936, 7.101], [-5.339, -0.532, 7.101], [-0.766, -0.532, 7.101], [-7.455, -9.341, 7.101], [-8.683, -4.936, 7.101], [-6.345, -5.609, 7.365], [-7.573, -1.204, 7.365], [-3.001, -1.204, 7.365], [-4.229, 3.2, 7.365], [-5.117, -10.013, 7.365], [-5.263, -7.624, 7.744], [-6.491, -3.22, 7.744], [-1.918, -3.22, 7.744], [-3.147, 1.185, 7.744], [-9.835, -7.624, 7.744], [-2.985, -6.959, 8.937], [-4.213, -2.554, 8.937], [-5.441, 1.85, 8.937], [-6.329, -11.363, 8.937], [-7.557, -6.959, 8.937], [-7.643, -4.612, 9.232], [-3.071, -4.612, 9.232], [-4.299, -0.208, 9.232], [-5.528, 4.197, 9.232], [-6.415, -9.016, 9.232], [-5.357, -5.171, 9.521], [-6.585, -0.766, 9.521], [-2.013, -0.766, 9.521], [-8.701, -9.575, 9.521], [-4.129, -9.575, 9.521], [-5.316, -7.521, 10.764], [-6.542, -3.119, 10.777], [-1.97, -3.125, 10.779], [-3.205, 1.279, 10.768], [-9.89, -7.526, 10.759], [-8.776, -3.726, 10.95], [-4.203, -3.729, 10.954], [-5.436, 0.673, 10.961], [-0.865, 0.674, 10.949], [-7.552, -8.133, 10.945], [-3.134, -5.77, 11.34], [-4.365, -1.37, 11.34], [-5.595, 3.035, 11.331], [-6.481, -10.174, 11.327], [-7.707, -5.767, 11.328], [-5.426, -5.055, 12.518], [-6.65, -0.658, 12.533], [-2.085, -0.661, 12.514], [-8.778, -9.466, 12.504], [-4.205, -9.457, 12.506], [-4.378, -7.069, 12.947], [-5.597, -2.666, 12.963], [-6.822, 1.74, 12.954], [-7.717, -11.474, 12.922], [-8.95, -7.061, 12.92], [-6.623, -7.745, 13.135], [-7.841, -3.352, 13.16], [-3.26, -3.357, 13.169], [-4.487, 1.052, 13.17], [-5.38, -12.16, 13.136], [-3.159, -5.703, 14.359], [-4.373, -1.28, 14.362], [-5.617, 3.143, 14.344], [-6.52, -10.08, 14.318], [-7.751, -5.674, 14.338], [-5.367, -6.332, 14.438], [-6.59, -1.928, 14.495], [-2.021, -1.917, 14.482], [-8.719, -10.721, 14.494], [-9.941, -6.333, 14.436], [-4.449, -8.459, 14.783], [-5.635, -4.037, 14.806], [-6.853, 0.385, 14.808], [-2.21, 0.407, 14.769], [-8.923, -8.423, 14.754], [-8.229, -3.798, 17.056], [-9.145, 0.183, 17.177], [-7.413, 2.978, 17.197], [-10.678, -7.05, 16.901], [-11.884, -2.267, 16.953], [-11.659, 2.762, 17.186], [-10.221, 5.754, 16.78], [-13.427, -5.293, 17.308], [-11.318, -4.408, 20.146], [-10.483, -0.867, 20.264], [-9.387, 2.588, 20.278], [-7.742, 5.688, 20.188], [-8.427, -6.54, 20.072], [-7.481, -2.973, 20.394], [-6.423, 0.505, 20.136], [-4.771, 3.646, 20.119], [-9.626, -3.6, 23.191], [-8.261, -0.297, 23.191], [-6.896, 3.007, 23.191], [-10.991, -6.903, 23.191], [-12.526, -1.398, 23.191], [-11.161, 1.906, 23.191], [-9.796, 5.209, 23.191], [-13.891, -4.701, 23.191], [-11.758, -4.151, 26.168], [-10.394, -0.847, 26.168], [-9.029, 2.456, 26.168], [-7.664, 5.759, 26.168], [-8.858, -6.353, 26.168], [-7.493, -3.05, 26.168], [-6.128, 0.254, 26.168], [-4.763, 3.557, 26.168]]}, "work_of_adhesion_is_capped": "The calculated work to part is larger than the metal's own work of cohesion, so the work of adhesion is the latter. The work to part is the interface's, and a margin of under about 0.1 J/m² doesn't settle which would break first.", "notes_on_the_results": {"warnings": ["The first layer's atoms have moved sideways against one another by 0.9 Å in rms, so that layer has turned or rearranged under the rest of the film, and the results are for that structure. In PET-MAD this placing takes 1.06 J/m² to part, against a median of 1.06 for all 16."]}, "run_times": ["search of a film's placings with PET-MAD (122 atoms): 73 s on 16 vCPUs (AMD EPYC).", "r²SCAN+rVV10 relaxation of a slab, 5 runs (32 to 122 atoms): 32 to 344 s each on 16 vCPUs (Intel Xeon)."]}